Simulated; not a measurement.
{"formula": "Zn2NiWO6", "space_group": "P2_1/c", "property": "magnetic ordering temperature, exchange couplings and magnons", "method": {"name": "r²SCAN+U (U = 2.4 eV on Ni and 3 eV on W) fit to collinear orders' energies, with a classical Monte Carlo", "program": "The DFT code and UppASD 6.0.2", "known_error": "On oxides and fluorides with a U it was mostly too low, and came within a quarter of the measured ordering temperature for 7 of 9 in our first test but only 1 of 11 in a second, where it gave 0.1 to 2 times the measured one, and it was far too high for a ferromagnetic iodide."}, "notes": ["The couplings are from the energies of collinear orders, with the relaxed crystal held. 18 runs were made, in cells of up to 40 atoms. The k-meshes have 24 to 48 points.", "The magnons are from linear spin-wave theory without anisotropy.", "The Curie–Weiss temperature is much rougher than an ordering temperature, and can have the wrong sign where couplings compete.", "A coupling's neighbours are the number of such pairs that an atom of its first site has, on average.", "With the same couplings, quantum spins S would have mean-field and Curie–Weiss temperatures (S + 1)/S times as large as these classical ones.", "With a U the couplings and magnons may still be too strong. Classical spins order too low, which can hide that in the temperature.", "The values leave out spin–orbit coupling.", "The remaining notes are on the crystal's structure and ground state.", "In our tests on oxides of divalent Mn or Ni, the gap in r²SCAN with a U was mostly too narrow, by up to 1.8 eV.", "r²SCAN+U can choose the wrong magnetic order, or give one to a crystal that really has none."], "values": {"neel_temperature_K": 16, "mean_field_temperature_K": 23, "curie_weiss_temperature_K": -32, "model_keeps_the_order": true, "magnon_bandwidth_meV": 7.1, "fastest_magnon_speed_km_per_s": 4.8, "slowest_magnon_speed_km_per_s": 3.2, "mean_spins_with_what_they_induce_μB": {"Ni": 2.0}, "chief_couplings": [{"pair": "Ni–Ni", "distance_Å": 5.16, "neighbours": 2, "spins": "opposed", "J_meV": -0.64}, {"pair": "Ni–Ni", "distance_Å": 5.19, "neighbours": 2, "spins": "parallel", "J_meV": -0.19}, {"pair": "Ni–Ni", "distance_Å": 5.26, "neighbours": 4, "spins": "parallel", "J_meV": -0.18}, {"pair": "Ni–Ni", "distance_Å": 5.32, "neighbours": 4, "spins": "opposed", "J_meV": -0.24}, {"pair": "Ni–Ni", "distance_Å": 7.32, "neighbours": 2, "spins": "opposed", "J_meV": -1.88}, {"pair": "Ni–Ni", "distance_Å": 7.63, "neighbours": 2, "spins": "opposed", "J_meV": -0.55}]}, "structure": {"cell": {"a": 5.164, "b": 5.19, "c": 9.149, "beta": 123.45}, "sites": [["Zn", "4e", 0.2331, 0.0324, 0.7426], ["Ni", "2a", 0, 0, 0], ["W", "2d", 0.5, 0, 0.5], ["O", "4e", 0.1456, 0.0846, 0.2624], ["O", "4e", 0.236, 0.6687, 0.0545], ["O", "4e", 0.4218, 0.1869, 0.0777]], "relaxed_in": "r²SCAN+U (U = 2.4 eV on Ni and 3 eV on W)", "starting_structure": "a calculated one from the Materials Project"}, "ground_state": {"method": "r²SCAN+U", "program": "dft", "energy_above_hull_meV_per_atom": 87, "magnetic_order": "antiferromagnetic"}, "notes_on_the_results": {"notes": ["They are fitted to E = −Σ J e·e over pairs of unit vectors, so a positive J favours parallel spins. There are 7 couplings, out to 9.1 Å, which take in those of longer bonds. Of the couplings, 1 is too small to tell from none, and taken as none. The fit has no separate term for 5 bonds within that reach, the shortest at 7.32 Å, so their couplings are either missing or taken in by others. The fit misses the energies by 0.00 meV per spin, where those energies span 7.1 meV per spin.", "All of one atom's couplings add up to: Ni +6.00 meV. In such a sum each counts as positive where it favours this order. In the model, parallel spins lie 7.1 meV per spin above this order, with the structure held.", "In the model this order is stable against every small turn, so no spiral, canting or other order lies lower."]}, "run_times": {"this_property": ["r²SCAN+U single point, 17 runs (spin-polarised): from 10 s (40 atoms, 24 k-points) to 30 s (40 atoms, 32 k-points) on 16 vCPUs (AMD EPYC), summing to 5.7 min.", "r²SCAN+U single point (20 atoms, 48 k-points, spin-polarised): 15 s on 4 vCPUs (AMD EPYC).", "UppASD, classical Heisenberg Monte Carlo temperature scan with the model's ground state and spin waves (4 spins and 32 couplings per cell, supercells of some thousands of spins): 28 s on 16 vCPUs (AMD EPYC).", "Together these used 99 vCPU-minutes."]}}